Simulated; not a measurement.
{"material": "amorphous SiO₂/largely crystalline HfO₂ with an oxide layer of 75% In and 25% Lu", "family": "dipole layers between amorphous silica and largely crystalline hafnia", "design": {"dopant": "In", "codopant": "Lu", "share": 25}, "added_cations_1e14_per_cm2": {"In": 5.44, "Lu": 1.81}, "method": "Learned potentials made this structure. NEP89 quenched the two films, and PET-MAD relaxed them, and then, with every mass set to 25 u, melted the middle of the stack at 5000 K, held it at 3200 K for 4.5 ps, cooled it to 1400 K in 9 ps and then to 100 K, and relaxed it. r²SCAN at 500 eV (PAW, Γ point, dipole correction) then relaxed it for up to 12 steps, towards 0.12 eV/Å. Atoms tagged 0 stayed where the potentials put them, and those tagged 2 moved as one body. The undoped stacks' and crystalline oxides' values were calculated beforehand in the DFT code, with the same PAW files. A threshold shift is the vacuum step of a blank, which is the same stack with a layer of HfO₂, less this stack's.", "check_against_measurements": "This method missed its check: for six elements, differences between mean shifts were 0.32 V off, where 0.25 was allowed and predicting no change gives 0.44. That supports a large change's direction, and not its size. The other quantities are unchecked. No measured shift was compared for In. No measured shift was compared for Lu.", "limits": "There is no silicon channel, gate metal or fixed charge, and the layer was put at the interface by hand. The potentials have no explicit long-range electrostatics. PET-MAD's energies favour large dipoles more than r²SCAN's do, so it probably exaggerates differences between layers. The slab's free faces can set its gap. The melt's height is fixed by an assumed volume for each oxide, which the added thickness mostly repeats.", "note": "This is one small glass. Its step scatters from glass to glass by 0.6 to 1.2 V, depending on the layer, so only the mean of many is a prediction. A state's shares are as the DFT code divides it among the atoms, and another division would give other shares.", "zero_of_the_shifts": "The blank only adds HfO₂ to HfO₂, which should shift nothing, yet its vacuum step lies 0.26 ± 0.05 V from that of the stack with no layer, for an unknown cause. So the zero of these shifts is unsure by about that much, and those from the blank were mostly more negative than the measured ones. This layer's mean shift is negative from the blank and positive from the stack with no layer, so the calculation doesn't show which way it moves a threshold.", "threshold_shift_of_all_cells_V": {"mean": -0.205, "standard_error": 0.072, "cells": 127, "mean_from_the_stack_with_no_layer": 0.057}, "r2SCAN": {"vacuum_step_hafnia_less_silica_eV": -0.632, "slab_gap_eV": 3.131, "highest_filled_state_shares": {"O": 0.93, "Si": 0.02, "Hf": 0.0, "In": 0.02, "Lu": 0.03}, "lowest_empty_state_shares": {"O": 0.56, "Si": 0.07, "Hf": 0.03, "In": 0.33, "Lu": 0.01}, "threshold_shift_V": -1.159, "largest_force_left_eV_per_angstrom": 0.119, "dopants": {"In": {"effective_coordination_number": 4.77, "oxygen_bond_angstrom": 2.13, "share_of_its_oxygens_on_Si": 0.68, "share_of_its_oxygens_on_Hf": 0.27}, "Lu": {"effective_coordination_number": 5.4, "oxygen_bond_angstrom": 2.21, "share_of_its_oxygens_on_Si": 0.42, "share_of_its_oxygens_on_Hf": 0.67}}, "Si_O_Si_bridges": 39, "oxygens_on_one_Si": 17, "O_O_bonds": 0}, "structure_from_the_learned_potentials": {"cell_angstrom": [10.5, 10.5, 29.0], "elements": "O O Si O Si O Si O O O O Si O Si O O Si O O O O O O Si O O O O Si O O O Si Si Si O O Si O O Si O Si O O Si Si O O Si O Si Si O Si Si O O O O O O O O O O O Si O O Si Si Hf O O Hf O Hf Hf O O O O O O Hf O Hf O O O O O Hf Hf O Hf Hf O O Hf Hf O O Hf Hf Hf O O Hf O Hf O O O O O O Hf Hf O O O Hf O Hf O O O O O O O O O O O O Hf O O O Hf Hf O In O In O O O O O In O O In In In O Lu O O Lu", "tags": "11100011000100101010111111001111011110100100110001010000101110011011010122222211221222221121222212211121121121211122221212121121112111112112112111111111111111111111", "positions_angstrom": [[6.522, 4.217, 10.706], [2.381, 3.364, 9.446], [9.567, 6.702, 9.956], [10.055, 2.446, 8.927], [4.059, 4.326, 5.977], [10.076, 6.903, 7.769], [2.873, 5.642, 12.418], [8.765, 3.182, 11.178], [9.13, 8.247, 5.89], [6.52, 6.773, 7.732], [8.006, 0.011, 5.822], [4.403, 6.883, 10.089], [5.602, 4.932, 5.911], [1.937, 6.441, 5.669], [0.543, 7.516, 9.721], [5.473, 0.71, 6.56], [8.507, 5.126, 14.428], [7.048, 4.171, 7.964], [4.695, 9.921, 15.89], [9.766, 10.467, 7.675], [8.932, 0.386, 10.147], [5.65, 7.945, 9.934], [4.037, 6.487, 11.649], [2.454, 2.026, 14.957], [4.985, 2.913, 8.945], [5.6, 10.334, 13.349], [3.003, 5.303, 5.131], [2.064, 6.485, 7.294], [10.005, 0.135, 11.281], [7.725, 4.94, 12.986], [0.699, 3.033, 11.2], [2.939, 4.115, 11.953], [3.913, 1.186, 6.404], [10.435, 6.855, 12.808], [5.905, 4.225, 9.232], [3.013, 5.881, 13.969], [9.401, 6.824, 11.569], [9.46, 9.825, 6.185], [4.897, 5.52, 9.348], [7.665, 1.368, 8.017], [1.809, 9.397, 5.927], [8.24, 7.533, 9.46], [6.841, 5.403, 6.909], [6.835, 9.361, 7.936], [4.613, 8.835, 20.027], [9.993, 3.518, 10.2], [6.793, 7.977, 8.791], [0.389, 10.054, 5.401], [3.007, 0.001, 5.694], [6.022, 10.189, 14.898], [3.948, 2.685, 5.685], [3.472, 2.983, 8.356], [1.074, 7.456, 8.13], [0.328, 6.162, 5.364], [9.141, 1.09, 8.691], [9.542, 6.713, 6.242], [7.039, 8.965, 15.048], [3.537, 4.511, 7.458], [1.408, 9.251, 15.885], [6.862, 2.484, 12.766], [9.85, 5.077, 9.708], [3.166, 1.264, 7.849], [1.465, 8.93, 7.489], [1.91, 1.086, 13.727], [3.054, 7.674, 9.658], [2.218, 7.992, 5.165], [9.483, 0.37, 12.729], [7.43, 3.727, 11.942], [8.254, 5.712, 6.129], [3.14, 1.597, 11.229], [6.946, 0.243, 7.066], [2.323, 2.938, 11.019], [9.847, 8.768, 23.432], [2.843, 2.271, 21.863], [8.092, 4.675, 23.858], [8.096, 0.861, 22.343], [9.841, 2.273, 21.86], [4.594, 0.861, 22.346], [4.683, 10.092, 18.415], [8.097, 1.112, 20.139], [2.844, 7.519, 21.846], [1.095, 9.913, 23.863], [7.991, 6.279, 20.227], [8.098, 9.917, 23.864], [9.845, 4.992, 22.044], [6.346, 8.77, 23.435], [6.344, 10.246, 22.054], [1.097, 6.107, 22.326], [4.563, 6.329, 20.133], [7.646, 5.862, 15.564], [4.592, 9.917, 23.869], [3.048, 8.864, 18.005], [9.85, 7.519, 21.844], [2.846, 3.524, 23.444], [6.344, 3.528, 23.439], [8.093, 2.231, 23.815], [2.873, 2.184, 19.811], [9.843, 3.526, 23.442], [9.846, 10.246, 22.048], [4.212, 6.925, 15.928], [6.401, 2.288, 19.677], [8.086, 4.99, 18.607], [4.596, 2.229, 23.82], [1.647, 3.58, 19.147], [6.421, 7.776, 19.709], [1.095, 0.86, 22.342], [9.768, 2.149, 19.647], [1.14, 6.474, 20.162], [1.095, 7.471, 23.802], [0.881, 5.269, 18.467], [1.095, 4.669, 23.86], [2.831, 5.252, 15.823], [0.999, 5.291, 16.52], [10.302, 1.132, 17.994], [6.345, 4.993, 22.038], [8.098, 7.477, 23.797], [6.34, 2.272, 21.859], [2.847, 4.99, 22.046], [2.926, 7.634, 19.616], [8.096, 6.11, 22.324], [4.064, 1.984, 14.799], [4.596, 4.674, 23.86], [9.643, 6.422, 18.326], [2.845, 8.768, 23.434], [1.07, 1.227, 20.289], [9.743, 7.837, 19.782], [1.091, 2.226, 23.816], [1.738, 1.422, 16.274], [8.1, 8.835, 19.757], [6.722, 1.128, 15.372], [6.347, 7.522, 21.845], [4.168, 4.075, 16.752], [6.502, 3.722, 17.976], [4.556, 3.499, 19.736], [9.766, 3.794, 18.144], [9.886, 5.968, 14.019], [4.599, 7.476, 23.797], [0.761, 8.944, 19.129], [4.75, 5.012, 18.512], [2.845, 10.244, 22.05], [0.918, 10.139, 10.889], [4.7, 1.0, 20.24], [4.596, 6.108, 22.325], [1.384, 10.3, 17.68], [0.32, 8.382, 13.125], [0.396, 10.152, 14.282], [2.897, 6.011, 18.195], [8.243, 1.725, 14.037], [2.986, 0.866, 18.319], [1.877, 3.532, 14.979], [6.393, 6.243, 18.21], [8.078, 3.58, 19.985], [1.387, 6.329, 12.08], [3.835, 0.603, 12.838], [9.737, 1.061, 15.234], [3.002, 9.105, 13.053], [2.009, 8.422, 11.333], [5.444, 2.43, 16.366], [3.252, 8.566, 15.1], [6.112, 8.755, 17.937], [6.317, 7.416, 16.213], [8.949, 3.63, 14.944], [5.843, 1.236, 18.009], [0.002, 2.769, 16.298]]}, "structure_after_r2SCAN": {"cell_angstrom": [10.5, 10.5, 29.0], "elements": "O O Si O Si O Si O O O O Si O Si O O Si O O O O O O Si O O O O Si O O O Si Si Si O O Si O O Si O Si O O Si Si O O Si O Si Si O Si Si O O O O O O O O O O O Si O O Si Si Hf O O Hf O Hf Hf O O O O O O Hf O Hf O O O O O Hf Hf O Hf Hf O O Hf Hf O O Hf Hf Hf O O Hf O Hf O O O O O O Hf Hf O O O Hf O Hf O O O O O O O O O O O O Hf O O O Hf Hf O In O In O O O O O In O O In In In O Lu O O Lu", "tags": "11100011000100101010111111001111011110100100110001010000101110011011010122222211221222221121222212211121121121211122221212121121112111112112112111111111111111111111", "positions_angstrom": [[6.573, 4.025, 10.723], [2.498, 3.382, 9.511], [9.57, 6.661, 9.936], [10.055, 2.446, 8.927], [4.059, 4.326, 5.977], [10.076, 6.903, 7.769], [2.886, 5.585, 12.451], [8.873, 3.142, 11.224], [9.13, 8.247, 5.89], [6.52, 6.773, 7.732], [8.006, 0.011, 5.822], [4.446, 6.815, 10.132], [5.602, 4.932, 5.911], [1.937, 6.441, 5.669], [0.552, 7.486, 9.715], [5.473, 0.71, 6.56], [8.65, 4.886, 14.417], [7.048, 4.171, 7.964], [4.857, 9.562, 15.83], [9.766, 10.467, 7.675], [8.954, 0.373, 10.14], [5.666, 7.908, 9.947], [4.073, 6.413, 11.693], [2.656, 1.803, 14.903], [5.031, 2.863, 8.89], [5.717, 10.026, 13.28], [3.003, 5.303, 5.131], [2.064, 6.485, 7.294], [10.043, 0.024, 11.234], [7.738, 4.745, 13.047], [0.794, 3.002, 11.192], [3.032, 4.038, 12.061], [3.913, 1.186, 6.404], [10.489, 6.699, 12.753], [5.954, 4.15, 9.256], [2.895, 5.952, 14.008], [9.409, 6.742, 11.552], [9.46, 9.825, 6.185], [4.978, 5.455, 9.411], [7.665, 1.368, 8.017], [1.809, 9.397, 5.927], [8.25, 7.516, 9.45], [6.841, 5.403, 6.909], [6.835, 9.361, 7.936], [4.798, 8.447, 20.008], [10.068, 3.494, 10.219], [6.793, 7.977, 8.791], [0.389, 10.054, 5.401], [3.007, 0.001, 5.694], [6.166, 9.851, 14.822], [3.948, 2.685, 5.685], [3.506, 2.976, 8.359], [1.074, 7.456, 8.13], [0.328, 6.162, 5.364], [9.141, 1.09, 8.691], [9.542, 6.713, 6.242], [7.18, 8.621, 14.952], [3.537, 4.511, 7.458], [1.632, 9.001, 15.8], [6.982, 2.254, 12.74], [9.883, 5.04, 9.682], [3.166, 1.264, 7.849], [1.465, 8.93, 7.489], [2.061, 0.907, 13.669], [3.089, 7.57, 9.669], [2.218, 7.992, 5.165], [9.559, 0.16, 12.703], [7.489, 3.55, 11.966], [8.254, 5.712, 6.129], [3.261, 1.554, 11.247], [6.946, 0.243, 7.066], [2.426, 2.893, 11.073], [10.03, 8.375, 23.404], [3.026, 1.877, 21.835], [8.275, 4.281, 23.83], [8.278, 0.467, 22.315], [10.024, 1.88, 21.832], [4.777, 0.467, 22.318], [4.845, 9.723, 18.394], [8.273, 0.72, 20.102], [3.026, 7.125, 21.818], [1.278, 9.519, 23.836], [8.158, 5.886, 20.201], [8.281, 9.524, 23.836], [10.028, 4.598, 22.016], [6.528, 8.376, 23.408], [6.526, 9.852, 22.026], [1.279, 5.713, 22.298], [4.724, 5.926, 20.092], [7.859, 5.562, 15.634], [4.774, 9.523, 23.841], [3.189, 8.517, 18.025], [10.033, 7.126, 21.816], [3.028, 3.131, 23.416], [6.527, 3.134, 23.412], [8.276, 1.838, 23.787], [3.053, 1.803, 19.786], [10.026, 3.132, 23.414], [10.029, 9.852, 22.02], [4.413, 6.624, 15.873], [6.575, 1.9, 19.641], [8.26, 4.629, 18.579], [4.779, 1.836, 23.792], [1.885, 3.254, 19.166], [6.608, 7.4, 19.693], [1.278, 0.466, 22.314], [9.934, 1.753, 19.617], [1.332, 6.147, 20.123], [1.278, 7.077, 23.774], [1.058, 4.898, 18.47], [1.278, 4.275, 23.832], [2.984, 5.0, 15.811], [1.146, 4.836, 16.522], [10.496, 0.821, 17.935], [6.528, 4.599, 22.01], [8.28, 7.083, 23.769], [6.523, 1.878, 21.831], [3.03, 4.596, 22.018], [3.139, 7.243, 19.595], [8.278, 5.716, 22.296], [4.262, 1.673, 14.748], [4.779, 4.28, 23.832], [9.82, 6.047, 18.31], [3.027, 8.374, 23.406], [1.253, 0.846, 20.252], [9.928, 7.475, 19.749], [1.273, 1.832, 23.789], [1.932, 1.229, 16.227], [8.272, 8.448, 19.766], [6.887, 0.779, 15.309], [6.53, 7.129, 21.817], [4.362, 3.787, 16.656], [6.677, 3.355, 17.92], [4.749, 3.108, 19.675], [9.967, 3.436, 18.17], [9.979, 5.77, 13.949], [4.781, 7.082, 23.769], [0.821, 8.644, 19.006], [4.93, 4.634, 18.461], [3.028, 9.85, 22.022], [0.953, 10.06, 10.801], [4.877, 0.604, 20.202], [4.778, 5.715, 22.297], [1.558, 9.984, 17.618], [0.431, 8.213, 13.074], [0.594, 9.966, 14.238], [3.073, 5.66, 18.11], [8.382, 1.485, 14.012], [3.17, 0.536, 18.252], [2.173, 3.338, 14.844], [6.557, 5.877, 18.192], [8.228, 3.193, 19.938], [1.403, 6.164, 11.974], [4.009, 0.44, 12.779], [9.911, 0.836, 15.198], [3.102, 8.971, 12.965], [2.016, 8.335, 11.31], [5.63, 2.093, 16.33], [3.429, 8.225, 14.935], [6.3, 8.412, 17.929], [6.486, 7.116, 16.204], [9.143, 3.385, 14.857], [6.003, 0.871, 17.961], [0.194, 2.531, 16.266]]}, "run_times": ["melt and quench of 2 cells with the learned potential PET-MAD, 64 runs (164 atoms): 2,206 to 5,253 s each on 4 vCPUs (AMD EPYC, Intel Xeon).", "r²SCAN relaxation, 128 runs (164 atoms): 121 to 874 s each on 16 vCPUs (AMD EPYC, Intel Xeon).", "HSE06 single point, 4 runs (164 atoms): 380 to 559 s each on 16 vCPUs (AMD EPYC)."]}